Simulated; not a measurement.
{"formula": "Cs2Se3", "space_group": "Cmc2_1", "property": "effective masses", "method": {"name": "r²SCAN+rVV10 without spin–orbit coupling or phonons, as the bare bands' conductivity masses, averaged over each edge's carriers at 300 K", "program": "The DFT code and BoltzTraP2 26.3.1", "known_error": "We have no test on bands as narrow as its holes', whose masses depend strongly on the functional, and whose real carriers often hop as small polarons, while in our tests the electrons' masses of 12 semiconductors were 8% off HSE06's."}, "notes": ["A carrier's mass is the harmonic mean over directions.", "The distance to the next band is the least at one k-point, among the states within 0.1 eV of the edge.", "Coordinates of k are in the reciprocal axes of the conventional cell."], "caution": "The crystal's structure or ground state is in some doubt; see the notes after the results.", "structure": {"cell": {"a": 7.907, "b": 11.497, "c": 8.147}, "sites": [["Cs", "4a", 0, 0.076, 0], ["Cs", "4a", 0, 0.4052, 0.2213], ["Se", "4a", 0, 0.2877, 0.6777], ["Se", "8b", 0.2375, 0.3328, 0.8463]], "relaxed_in": "r²SCAN+rVV10", "starting_structure": "a measured one from the Crystallography Open Database"}, "values": {"electron_mass_mₑ": 0.52, "electron_masses_by_direction_mₑ": {"along a": 0.28, "along c": 0.52, "along b": 3.4}, "electron_density_of_states_mass_mₑ": 0.78, "effective_density_of_conduction_states_at_300_K_per_cm3": 1.7e+19, "conduction_bottom_at": "zone-boundary point k = (0, 1, 0)", "distance_to_the_next_conduction_band_eV": 1.12, "hole_mass_mₑ": 3.5, "hole_masses_by_direction_mₑ": {"along c": 2.1, "along a": 3.3, "along b": 12}, "hole_density_of_states_mass_mₑ": 4.8, "effective_density_of_valence_states_at_300_K_per_cm3": 2.6e+20, "valence_top_at": "near k = (0.66, 0, 0)", "distance_to_the_next_valence_band_eV": 0.03}, "ground_state": {"method": "r²SCAN+rVV10", "program": "dft", "energy_above_hull_meV_per_atom": 0, "magnetic_order": "none"}, "notes_on_the_results": {"notes": ["The remaining notes are on the crystal's structure and ground state.", "At its size, the gap in r²SCAN+rVV10 is typically 20 to 40% too narrow, by our tests, and can be under half the real one."]}, "run_times": {"this_property": ["r²SCAN+rVV10 single point with band energies, 2 runs (10 atoms, 36 k-points): 14 s (bands at 1 k-point) and 53 s (bands at 34 k-points) on 4 vCPUs.", "r²SCAN+rVV10 single point with band energies, 5 runs (10 atoms, 36 k-points): from 24 s (bands at 201 k-points) to 39 s (bands at 320 k-points) on 16 vCPUs (AMD EPYC), summing to 2.5 min.", "BoltzTraP2, band interpolation and Boltzmann transport (10 atoms, 3 bands, 665 irreducible k-points): 11 s on 4 vCPUs (Intel Xeon).", "Together these used 46 vCPU-minutes."]}}